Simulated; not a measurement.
{"formula": "Zn2SiO4", "space_group": "Pnma", "property": "point defect", "of": {"defect": "Eu on Zn's site"}, "method": {"name": "HSE06 supercell at one k-point, with the atoms held where r²SCAN left them after a search in PBEsol, and corrected for its size", "program": "VASP 6.6.1, with our DFT code for the band gap and the permittivities, and pydefect 0.10.1 for the correction", "known_error": "Levels of a 4f shell weren't checked against measurement, but in r²SCAN Eu's lay 1.1 and 2.9 eV nearer the valence band, in two crystals, than an empirical model of spectra puts them."}, "notes": ["Charges from +3 to −1 were calculated, in a supercell of 112 atoms whose images lie 12.1 Å apart. There, at one mean-value k-point, away from Γ, VASP relaxed 18 defect structures with PBEsol, and then, with r²SCAN, the best at each charge that the defect held. A relaxation stops, often at its first step in the second functional, once it is predicted to gain under 4 meV more in the first or 8 meV in the second, and that gain is counted. One that runs out of steps may have up to 50 meV left. The size correction (after Kumagai and Oba) uses a static permittivity of 6.2 to 6.8 by axis.", "Where Eu has a partly filled d or f shell, its levels are less sure, since its structures and spins come from semilocal functionals, and a hybrid too can misplace such a shell. Spin–orbit coupling is left out, though it is strong in the f shell of Eu.", "Each charge's spin was set by Hund's rule. Only the nearest neighbours are listed, so longer bonds may be left out.", "The remaining notes are on the crystal's structure and ground state.", "The measured crystal that matches it was made under high pressure, and may be only metastable at normal pressure.", "A real form can lie above another if it is made at high pressure or temperature. DFT can also misrank two forms, as r²SCAN puts rutile above anatase, and hcp Co above bcc.", "The gap in r²SCAN is typically 20 to 30% too narrow, by our tests."], "caution": "Some of these results are doubtful; see the notes after them.", "values": {"host_band_gap_eV": 4.71, "stable_charges": [1, 0], "transition_levels": [{"charges": "+1/0", "above_valence_band_eV": 3.21, "below_conduction_band_eV": 1.49}]}, "structure": {"cell": {"a": 10.279, "b": 6.657, "c": 5.064}, "sites": [["Zn", "8d", 0.156, 0.0004, 0.1755], ["Si", "4c", 0.4079, 0.25, 0.1767], ["O", "4c", 0.0606, 0.25, 0.2383], ["O", "4c", 0.3878, 0.25, 0.8567], ["O", "8d", 0.1629, 0.5497, 0.795]], "relaxed_in": "r²SCAN", "starting_structure": "a measured one from the Crystallography Open Database"}, "ground_state": {"method": "r²SCAN", "program": "our DFT code", "energy_above_hull_meV_per_atom": 14, "magnetic_order": "none"}, "notes_on_the_results": {"notes": ["VASP then ran HSE06 on three of the defect's structures and on the perfect cell, with the atoms held. Those are the states that were stable in r²SCAN or might become so, with any other spin that lay lowest in PBEsol but that neither of the two could hold, and the hybrid hasn't tested any other charge. The valence-band top is the perfect cell's highest level, moved by r²SCAN's step from its k-point to the true top, and the gap of 4.7 eV is HSE06's by our DFT code.", "As the Fermi level rises through the gap, the defect's charge goes from +1 to 0. (+1/0) lies 3.21 eV above the valence-band top and 1.49 eV below the conduction-band bottom. No negative state was found to be stable in the gap.", "Counting from the valence-band top, the study from r²SCAN's energies, in the same gap, has (+1/0) at 2.89 eV.", "At a charge of +1, with six unpaired electrons and 99% of the atoms' spin on one Eu, it has 4 O at 2.18 to 2.23 Å, where Zn had 4 O at 1.96 to 1.98 Å. At a charge of 0, with seven unpaired electrons and 99% of the atoms' spin on one Eu, it has 4 O at 2.28 to 2.33 Å, where Zn had 4 O at 1.96 to 1.98 Å.", "In HSE06 some of the charge is in a band at a charge of −1, so that state is left out.", "HSE06 often makes so wide a gap too narrow, by a few tenths of an eV or, in the widest, by over 2 eV, so levels may lie further from one edge or both than is given, and one just inside the true gap may be missed.", "The remaining notes are on the crystal's structure and ground state.", "The crystal lies 14 meV per atom above another structure of this formula, a measured one (COD 9007627) in space group R-3."]}, "run_times": {"this_property": ["Our DFT code, r²SCAN single point (28 atoms, 36 k-points): 15 s on 4 vCPUs (AMD EPYC).", "Our DFT code, HSE06 single point (28 atoms, 18 k-points): 49 s on 16 vCPUs (AMD EPYC).", "Our DFT code, r²SCAN single point with band energies (28 atoms, 64 k-points, bands at 4 k-points): 20 s on 4 vCPUs (AMD EPYC).", "Our DFT code, r²SCAN DFPT Γ-point phonons, permittivity and Born charges with their ground state (28 atoms, 36 k-points, further k-points of its own for the field's response): 82 s on 16 vCPUs (AMD EPYC).", "pydefect, finite-size charge corrections, 21 runs: 2 to 3 s each on 4 vCPUs, summing to 53 s.", "Its runs, timed or not, include those on the perfect crystal, and the semilocal search for the defect's structures."]}}